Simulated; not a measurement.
{"series": "the step H in the O vacancy → the vacancy + H on a nearby anion, in a cell of charge +1, at the O vacancy of monoclinic HfO₂ in a stack of monoclinic HfO₂(001) on amorphous SiO₂, by its depth at interface 1, monoclinic HfO₂(001) under amorphous SiO₂", "what_changes": "its depth, and with it the local bonds and strain, which differ from site to site", "about": "These values are gathered from the members' own records, and the series may have further members that aren't given here. A pair of members is compared in the methods that have both. The methods disagree on it if two put it in opposite orders, each by more than any stated margin, and it's otherwise too close to tell if one is within that margin. Signs are counted likewise. A percentage is null where the mean size is within the margin. Agreement between methods doesn't show that they're right.", "quantities": [{"quantity": "the barrier from the start, in eV", "methods_and_checks": ["Plane-wave PAW DFT, with waves that fade out about a cutoff of 510 eV and end at 561, the one k-point (¼, ¼, ¼) and 0.01 eV of Gaussian smearing. A learned potential proposed each route, and r²SCAN and HSE06 each relaxed its ends and its elastic band, unless a member's note says otherwise. The other hybrids are single points on HSE06's path, and the other functionals on r²SCAN's. Each member has its own lowest route, so the partner atoms can differ, as well as what the series changes. A route has a start and an end. Each is this route's own local minimum, with the reactants or the products side by side, and their lowest form can lie well under it. Against 10 measured activation energies of H₂'s reaction with dangling bonds and of the H's loss, with zero-point terms, HSE06 was 0.35 eV off on average (16% of their size). That missed our marks, but beat predicting no change between like cases. The others' mean misses were: HISS 0.36 eV (17%), r²SCAN 0.39 eV (18%). At the Si and Ge of a channel, its barriers counted from H₂ in the gas were on average 0.33 eV too low (21%), and its energies to free an H atom 0.48 eV too high (18%). Some of the measured barriers count from H₂ dissolved in the oxide, which could move that first error by 0.1 eV (6%) either way. Those are all in Si, SiGe, SiC or SiO₂, and no other material's, passivant's or step's energy was checked."], "members": [{"member": "at a depth of 0.7 Å (O191, which was bonded to two Hf)", "note": "In HSE06 and r²SCAN the end lies under 0.03 eV below the top, and so is hardly a minimum.", "HSE06": 3.47, "HISS": 3.63, "r²SCAN": 3.57}, {"member": "at a depth of 1.5 Å (O129, which was bonded to three Hf)", "HSE06": 2.37, "HISS": 2.52, "r²SCAN": 2.42}, {"member": "at a depth of 2.5 Å (O114, which was bonded to four Hf)", "HSE06": 3.04, "HISS": 3.26, "r²SCAN": 3.11}, {"member": "at a depth of 5.9 Å (O52, which was bonded to three Hf)", "note": "In r²SCAN the program warned that the band's barrier is doubtful. In r²SCAN no point of the path is higher than its end, which stands for the top.", "HSE06": 2.88, "HISS": 3.09, "r²SCAN": 2.93}], "agreement": {"margin": 0.05, "all methods": {"on_each_member's_sign": {"agree": 4, "disagree": 0}, "on_each_pair's_order": {"agree": 6, "disagree": 0}}, "HISS against HSE06": {"on_each_member's_sign": {"agree": 4, "disagree": 0}, "on_each_pair's_order": {"agree": 6, "disagree": 0}, "mean_difference": 0.185, "mean_absolute_difference_as_percent_of_the_mean_size": 6.3, "mean_absolute_difference_in_changes_between_members_as_percent_of_their_mean_size": 7.5}, "r²SCAN against HSE06": {"on_each_member's_sign": {"agree": 4, "disagree": 0}, "on_each_pair's_order": {"agree": 6, "disagree": 0}, "mean_difference": 0.0675, "mean_absolute_difference_as_percent_of_the_mean_size": 2.3, "mean_absolute_difference_in_changes_between_members_as_percent_of_their_mean_size": 4.9}}}, {"quantity": "the reverse barrier, in eV", "methods_and_checks": ["Plane-wave PAW DFT, with waves that fade out about a cutoff of 510 eV and end at 561, the one k-point (¼, ¼, ¼) and 0.01 eV of Gaussian smearing. A learned potential proposed each route, and r²SCAN and HSE06 each relaxed its ends and its elastic band, unless a member's note says otherwise. The other hybrids are single points on HSE06's path, and the other functionals on r²SCAN's. Each member has its own lowest route, so the partner atoms can differ, as well as what the series changes. A route has a start and an end. Each is this route's own local minimum, with the reactants or the products side by side, and their lowest form can lie well under it. Against 10 measured activation energies of H₂'s reaction with dangling bonds and of the H's loss, with zero-point terms, HSE06 was 0.35 eV off on average (16% of their size). That missed our marks, but beat predicting no change between like cases. The others' mean misses were: HISS 0.36 eV (17%), r²SCAN 0.39 eV (18%). At the Si and Ge of a channel, its barriers counted from H₂ in the gas were on average 0.33 eV too low (21%), and its energies to free an H atom 0.48 eV too high (18%). Some of the measured barriers count from H₂ dissolved in the oxide, which could move that first error by 0.1 eV (6%) either way. Those are all in Si, SiGe, SiC or SiO₂, and no other material's, passivant's or step's energy was checked."], "members": [{"member": "at a depth of 0.7 Å (O191, which was bonded to two Hf)", "note": "In HSE06 and r²SCAN the end lies under 0.03 eV below the top, and so is hardly a minimum.", "HSE06": 0.02, "HISS": 0.03, "r²SCAN": 0.02}, {"member": "at a depth of 1.5 Å (O129, which was bonded to three Hf)", "HSE06": 0.57, "HISS": 0.7, "r²SCAN": 0.46}, {"member": "at a depth of 2.5 Å (O114, which was bonded to four Hf)", "HSE06": 0.86, "HISS": 0.98, "r²SCAN": 0.8}, {"member": "at a depth of 5.9 Å (O52, which was bonded to three Hf)", "note": "In r²SCAN the program warned that the band's barrier is doubtful. In r²SCAN no point of the path is higher than its end, which stands for the top.", "HSE06": 0.04, "HISS": 0.08, "r²SCAN": 0.0}], "agreement": {"margin": 0.05, "all methods": {"on_each_member's_sign": {"agree": 2, "disagree": 0, "too_close_to_tell": 2}, "on_each_pair's_order": {"agree": 5, "disagree": 0, "too_close_to_tell": 1}}, "HISS against HSE06": {"on_each_member's_sign": {"agree": 2, "disagree": 0, "too_close_to_tell": 2}, "on_each_pair's_order": {"agree": 5, "disagree": 0, "too_close_to_tell": 1}, "mean_difference": 0.075, "mean_absolute_difference_as_percent_of_the_mean_size": 20.1, "mean_absolute_difference_in_changes_between_members_as_percent_of_their_mean_size": 14.4}, "r²SCAN against HSE06": {"on_each_member's_sign": {"agree": 2, "disagree": 0, "too_close_to_tell": 2}, "on_each_pair's_order": {"agree": 5, "disagree": 0, "too_close_to_tell": 1}, "mean_difference": -0.0525, "mean_absolute_difference_as_percent_of_the_mean_size": 14.1, "mean_absolute_difference_in_changes_between_members_as_percent_of_their_mean_size": 11.5}}}, {"quantity": "the reaction energy, in eV", "methods_and_checks": ["Plane-wave PAW DFT, with waves that fade out about a cutoff of 510 eV and end at 561, the one k-point (¼, ¼, ¼) and 0.01 eV of Gaussian smearing. A learned potential proposed each route, and r²SCAN and HSE06 each relaxed its ends and its elastic band, unless a member's note says otherwise. The other hybrids are single points on HSE06's path, and the other functionals on r²SCAN's. Each member has its own lowest route, so the partner atoms can differ, as well as what the series changes. A route has a start and an end. Each is this route's own local minimum, with the reactants or the products side by side, and their lowest form can lie well under it. Against 10 measured activation energies of H₂'s reaction with dangling bonds and of the H's loss, with zero-point terms, HSE06 was 0.35 eV off on average (16% of their size). That missed our marks, but beat predicting no change between like cases. The others' mean misses were: HISS 0.36 eV (17%), r²SCAN 0.39 eV (18%). At the Si and Ge of a channel, its barriers counted from H₂ in the gas were on average 0.33 eV too low (21%), and its energies to free an H atom 0.48 eV too high (18%). Some of the measured barriers count from H₂ dissolved in the oxide, which could move that first error by 0.1 eV (6%) either way. Those are all in Si, SiGe, SiC or SiO₂, and no other material's, passivant's or step's energy was checked."], "members": [{"member": "at a depth of 0.7 Å (O191, which was bonded to two Hf)", "note": "In HSE06 and r²SCAN the end lies under 0.03 eV below the top, and so is hardly a minimum.", "HSE06": 3.45, "HISS": 3.6, "r²SCAN": 3.55}, {"member": "at a depth of 1.5 Å (O129, which was bonded to three Hf)", "HSE06": 1.79, "HISS": 1.82, "r²SCAN": 1.96}, {"member": "at a depth of 2.5 Å (O114, which was bonded to four Hf)", "HSE06": 2.18, "HISS": 2.28, "r²SCAN": 2.31}, {"member": "at a depth of 5.9 Å (O52, which was bonded to three Hf)", "note": "In r²SCAN the program warned that the band's barrier is doubtful. In r²SCAN no point of the path is higher than its end, which stands for the top.", "HSE06": 2.84, "HISS": 3.0, "r²SCAN": 2.93}], "agreement": {"margin": 0.05, "all methods": {"on_each_member's_sign": {"agree": 4, "disagree": 0}, "on_each_pair's_order": {"agree": 6, "disagree": 0}}, "HISS against HSE06": {"on_each_member's_sign": {"agree": 4, "disagree": 0}, "on_each_pair's_order": {"agree": 6, "disagree": 0}, "mean_difference": 0.11, "mean_absolute_difference_as_percent_of_the_mean_size": 4.3, "mean_absolute_difference_in_changes_between_members_as_percent_of_their_mean_size": 7.8}, "r²SCAN against HSE06": {"on_each_member's_sign": {"agree": 4, "disagree": 0}, "on_each_pair's_order": {"agree": 6, "disagree": 0}, "mean_difference": 0.122, "mean_absolute_difference_as_percent_of_the_mean_size": 4.8, "mean_absolute_difference_in_changes_between_members_as_percent_of_their_mean_size": 4.8}}}]}